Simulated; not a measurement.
{"formula": "Fe(CF3SO3)2·6H2O", "space_group": "P-1", "property": "band gap", "method": {"name": "HSE06, without phonons or spin–orbit coupling", "program": "dft", "known_error": "In our tests on 44 magnetic insulators of 3d metals, HSE06 missed the measured gap, mostly an edge of absorption, by 0.7 eV on average, and was usually too wide."}, "notes": ["Excitations within a partly filled d shell can absorb light far below this gap.", "Coordinates of k are in the reciprocal axes of the conventional cell.", "The remaining notes are on the crystal's structure and ground state.", "r²SCAN+U+rVV10 can choose the wrong magnetic order, or give one to a crystal that really has none.", "With a U, an order of the d orbitals can distort a crystal far more than it really does."], "caution": "The crystal's structure or ground state is in some doubt; see the notes after the results.", "values": {"band_gap_eV": 4.44, "gap_type": "direct", "valence_top_at": "Γ", "conduction_bottom_at": "Γ", "least_direct_gap_eV": 4.44, "sizes_of_the_largest_moments_within_atomic_spheres_μB": {"Fe": 3.51}}, "structure": {"cell": {"a": 6.47, "b": 6.602, "c": 9.273, "alpha": 74.31, "beta": 69.9, "gamma": 88.3}, "sites": [["Fe", "1a", 0, 0, 0], ["H", "2i", 0.0935, 0.4171, 0.8253], ["H", "2i", 0.1215, 0.814, 0.7714], ["H", "2i", 0.1343, 0.1776, 0.1803], ["H", "2i", 0.1368, 0.6543, 0.1739], ["H", "2i", 0.437, 0.9137, 0.8962], ["H", "2i", 0.4423, 0.1603, 0.8452], ["C", "2i", 0.2729, 0.237, 0.4565], ["S", "2i", 0.4468, 0.3991, 0.2564], ["O", "2i", 0.0006, 0.9035, 0.8007], ["O", "2i", 0.0361, 0.6801, 0.1144], ["O", "2i", 0.3287, 0.6187, 0.7438], ["O", "2i", 0.3458, 0.0328, 0.9058], ["O", "2i", 0.3685, 0.6096, 0.2485], ["O", "2i", 0.3972, 0.2992, 0.1484], ["F", "2i", 0.0613, 0.2695, 0.4779], ["F", "2i", 0.3039, 0.0341, 0.4658], ["F", "2i", 0.3254, 0.2878, 0.5694]], "relaxed_in": "r²SCAN+U+rVV10 (U = 2.5 eV on Fe)", "starting_structure": "a measured one from the Crystallography Open Database"}, "ground_state": {"method": "r²SCAN+U+rVV10", "program": "dft", "energy_above_hull_meV_per_atom": 122, "band_gap_eV": 3.77, "magnetic_order": "ferromagnetic", "kind_of_order_is_decided_in_this_method": false}, "notes_on_the_results": {"notes": ["Both edges belong to the minority spin.", "The valence bands are as high at the zone-boundary point k = (0, 0, 0.5), to within 0.01 eV.", "The remaining notes are on the crystal's structure and ground state.", "Its volume ends 13% smaller than in the measured structure from which it began. The calculation leaves out thermal and zero-point expansion.", "The crystal's relaxation began in space group C2/m with 35 atoms in the primitive cell, and didn't keep that symmetry.", "The magnetic order is undecided, since the lowest states are too close to rank with confidence."]}, "run_times": {"this_property": ["HSE06 single point with band energies (35 atoms, 18 k-points, bands at 6 k-points, spin-polarised): 39 s on 16 vCPUs (AMD EPYC)."]}}